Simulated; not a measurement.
{"formula": "SrCuO2", "space_group": "P4/mmm", "property": "Bader charges", "method": {"name": "r²SCAN, with Bader's analysis of the density", "program": "our DFT code", "known_error": "In our tests on over 100 crystals, our DFT code's and VASP's mean charges of an element differed by 0.01 e in the median, and by about 0.3 e at most, in perchlorates, where our DFT code's match a calculation with all the electrons."}, "notes": ["A Bader charge is not an oxidation state: in a salt it's usually smaller, and in an alloy it also counts how the atoms share the space.", "Our own script averages the atoms' charges, and gives any maximum of the density on a bond between two like atoms of a non-metal or metalloid to those atoms.", "Electrons between the atoms, as in an electride, count as an atom's unless the density has a maximum there.", "The remaining notes are on the crystal's structure and ground state.", "Without a U, r²SCAN can turn an insulating oxide or halide with moments into a metal.", "r²SCAN can give a metal moments that are too large, or that the real one lacks, and can choose the wrong order."], "structure": {"cell": {"a": 3.907, "c": 3.448}, "sites": [["Sr", "1a", 0, 0, 0], ["Cu", "1d", 0.5, 0.5, 0.5], ["O", "2e", 0, 0.5, 0.5]], "relaxed_in": "r²SCAN", "starting_structure": "a calculated one from the Open Quantum Materials Database"}, "values": {"mean_charges_e": {"Sr": 1.58, "Cu": 0.99, "O": -1.28}, "mean_basin_volumes_Å3": {"Sr": 15.4, "Cu": 12.0, "O": 12.6}}, "ground_state": {"method": "r²SCAN", "program": "our DFT code", "energy_above_hull_meV_per_atom": 9, "magnetic_order": "antiferromagnetic"}, "notes_on_the_results": {"notes": ["The remaining notes are on the crystal's structure and ground state.", "The crystal lies 9 meV per atom above another structure of this formula, one from the Materials Project in space group Cmcm."]}, "run_times": {"this_property": ["Our DFT code, r²SCAN single point with Bader charges (16 atoms, 1,152 k-points, spin-polarised): 34 s on 16 vCPUs (AMD EPYC)."]}}